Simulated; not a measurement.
{"formula": "TiPo", "space_group": "P6_3/mmc", "property": "a calculation that gave no result", "of": {"calculation": "a slab", "settings": {"faces": 3, "most_electrons": 2100, "hybrid_electrons": 1200, "states": true, "thickness": 12, "hybrid": false}, "face": "(1 0 -1 1)"}, "method": {"name": "a slab, for the crystal as relaxed in r²SCAN", "program": "dft"}, "notes": ["The remaining notes are on the crystal's structure and ground state.", "A real form can lie above another if it is made at high pressure or temperature. DFT can also misrank two forms, as r²SCAN puts rutile above anatase, and hcp Co above bcc.", "Nearly all the compounds of Po from which the hull is built are copies of like elements' compounds, so a missing competing phase is likelier than usual.", "A non-collinear magnetic order, of which none was calculated, may be lower.", "r²SCAN can give a metal moments that are too large, or that the real one lacks, and can choose the wrong order."], "caution": "The crystal's structure or ground state is in some doubt; see the notes after the results.", "structure": {"cell": {"a": 4.161, "c": 6.986}, "sites": [["Ti", "2a", 0, 0, 0], ["Po", "2c", "1/3", "2/3", 0.25]], "relaxed_in": "r²SCAN", "starting_structure": "a measured one from the Crystallography Open Database"}, "ground_state": {"method": "r²SCAN", "program": "dft", "energy_above_hull_meV_per_atom": 142, "magnetic_order": "antiferromagnetic"}, "notes_on_the_results": {"notes": ["The slab of (1 0 -1 1) gave no values. A run needed more time or memory than it was given.", "The remaining notes are on the crystal's structure and ground state.", "Its volume ends 16% larger and its cell's c ends 6% longer than in the measured structure from which it began, which is beyond the usual error.", "Another structure of this formula, one built by analogy with a form of TiTe, in space group P4/nmm, lies 102 meV per atom below the crystal.", "In its magnetic order, a distortion strains the crystal by up to 1.8% and shifts atoms by up to 0.02 Å, which is averaged out in the structure that is given.", "Spin–orbit coupling takes the ground state's density of states at the Fermi level from 0.69 to 0.49 per eV per atom. So large a change may come from a sharp peak, and is then unreliable."]}, "run_times": {"this_calculation": ["The learned potential PET-MAD, first guess at the structure, which DFT may not use (8 atoms): 12 s on 4 vCPUs (AMD EPYC).", "The learned potential PET-MAD, screening and relaxations of candidate slabs, 3 runs (at most 96 atoms): from 70 s (1 face) to 6.8 min (13 faces) on 16 vCPUs (AMD EPYC), summing to 9.2 min.", "r²SCAN relaxation in a fixed cell, with its SCF unconverged, 2 runs (64 atoms, 15 k-points, spin-polarised, cell with vacuum): 2.2 to 4.0 h each on 32 vCPUs (Intel Xeon).", "r²SCAN relaxation in a fixed cell, with its SCF unconverged (32 atoms, 25 k-points, spin-polarised, cell with vacuum): 53 min on 16 vCPUs (AMD EPYC).", "r²SCAN relaxation in a fixed cell, out of memory (64 atoms, 15 k-points, spin-polarised, cell with vacuum): 5 s on 32 vCPUs (AMD EPYC).", "r²SCAN relaxation in a fixed cell (32 atoms, 25 k-points, spin-polarised, cell with vacuum, 7 steps): 3.5 h on 32 vCPUs (AMD EPYC).", "r²SCAN relaxation in a fixed cell (16 atoms, 54 k-points, spin-polarised, cell with vacuum, 6 steps): 8.1 min on 16 vCPUs (AMD EPYC).", "r²SCAN single point, 4 runs (spin-polarised): from 51 s (8 atoms, 1,008 k-points) to 43 min (32 atoms, 56 k-points, cell with vacuum) on 16 vCPUs (AMD EPYC), summing to 50 min.", "Together these used 341 vCPU-hours."]}}